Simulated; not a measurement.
{"formula": "Fe13Ge3", "space_group": "Pm-3m", "property": "phonon spectrum", "method": {"name": "harmonic phonons by finite displacements in r²SCAN", "program": "The DFT code for the forces and phonopy 4.13 for the interpolation, with our own scripts for the force constants and sums", "known_error": "In our tests on crystals that r²SCAN makes magnetic metals, the highest optical frequency at Γ, without any longitudinal shift, was typically 4% from the measured one and at worst 19% (12 crystals), but it gave a stable ferromagnet (hcp Co) a large imaginary mode in two programs."}, "notes": ["The force constants are from frozen waves at 4 distinct wavevectors, on a superlattice that is at least 11 Å across.", "The electrons are smeared by 0.15 eV, which weakens any anomaly that comes from the Fermi surface.", "The sums over the modes are given whether or not the crystal survives to each temperature, and leave out anharmonicity, thermal expansion, the electrons' part and the spins' part.", "The k-points can move a metal's low modes far: in our tests a denser mesh raised one by half in one metal, and made a large imaginary one real in another.", "An instability that the Fermi surface causes between the calculated wavevectors could be missed, as could a weak one to a uniform strain.", "The Debye temperature is that of a Debye spectrum with the same mean frequency, and can lie far from the usual one, which rests on the sound waves.", "The dispersion's lines are in the reciprocal axes of the conventional cell, and run from Γ up to the wave that doubles the primitive cell. A point with * is interpolated, which is least sure for the lowest branches, and can make a real mode imaginary.", "The remaining notes are on the crystal's structure and ground state.", "r²SCAN puts the magnetic metals Cr, Fe and Co too low in energy beside many of their compounds, so one that has been made can seem unstable, most of all where that element is among its competing phases.", "r²SCAN can give a metal moments that are too large, or that the real one lacks, and can choose the wrong order."], "values": {"has_imaginary_modes": false, "highest_frequency_cm-1": 302, "optical_frequencies_at_gamma_cm-1": [93, 93, 93, 113, 113, 113, 179, 179, 179, 184, 184, 184, 193, 193, 193, 200, 200, 200, 211, 211, 211, 216, 216, 216, 217, 217, 217, 220, 227, 229, 229, 229, 236, 236, 249, 249, 280, 280, 280, 302, 302, 302, 302, 302, 302], "frequencies_at_zone_boundary_cm-1": {"M": [47, 47, 48, 59, 97, 99, 99, 138, 138, 139, 145, 145, 145, 145, 157, 163, 187, 190, 194, 194, 195, 203, 209, 209, 213, 218, 218, 218, 220, 224, 235, 235, 242, 247, 247, 258, 266, 269, 269, 280, 282, 285, 285, 290, 290, 293, 295, 297], "R": [91, 91, 91, 102, 102, 123, 123, 123, 124, 124, 124, 131, 132, 132, 132, 146, 146, 159, 159, 159, 185, 202, 202, 202, 237, 237, 237, 237, 251, 256, 256, 256, 257, 257, 257, 261, 261, 261, 265, 265, 265, 266, 266, 275, 275, 278, 278, 278], "X": [100, 100, 100, 100, 108, 108, 111, 111, 120, 121, 121, 138, 138, 143, 155, 166, 166, 168, 199, 199, 200, 200, 203, 206, 209, 214, 221, 222, 229, 231, 241, 241, 246, 264, 264, 267, 267, 273, 275, 275, 276, 276, 278, 280, 281, 291, 294, 294]}, "dispersion_cm-1": {"(ζ, 0, 0)": {"ζ = 0": [0, 0, 0, 93, 93, 93, 113, 113, 113, 179, 179, 179, 184, 184, 184, 193, 193, 193, 200, 200, 200, 211, 211, 211, 216, 216, 216, 217, 217, 217, 220, 227, 229, 229, 229, 236, 236, 249, 249, 280, 280, 280, 302, 302, 302, 302, 302, 302], "ζ = 1/4*": [52, 52, 63, 95, 95, 105, 116, 116, 123, 148, 148, 153, 153, 168, 171, 185, 185, 186, 196, 196, 198, 204, 204, 208, 210, 216, 221, 222, 232, 233, 233, 233, 241, 242, 242, 246, 246, 258, 260, 280, 280, 285, 294, 294, 295, 296, 298, 298], "ζ = 1/2": [100, 100, 100, 100, 108, 108, 111, 111, 120, 121, 121, 138, 138, 143, 155, 166, 166, 168, 199, 199, 200, 200, 203, 206, 209, 214, 221, 222, 229, 231, 241, 241, 246, 264, 264, 267, 267, 273, 275, 275, 276, 276, 278, 280, 281, 291, 294, 294]}, "(ζ, ζ, 0)": {"ζ = 0": [0, 0, 0, 93, 93, 93, 113, 113, 113, 179, 179, 179, 184, 184, 184, 193, 193, 193, 200, 200, 200, 211, 211, 211, 216, 216, 216, 217, 217, 217, 220, 227, 229, 229, 229, 236, 236, 249, 249, 280, 280, 280, 302, 302, 302, 302, 302, 302], "ζ = 1/4*": [13, 72, 84, 98, 108, 112, 112, 114, 119, 133, 135, 135, 155, 165, 168, 175, 176, 181, 190, 197, 198, 205, 209, 211, 216, 216, 220, 224, 226, 230, 233, 234, 237, 243, 250, 257, 259, 266, 269, 275, 278, 284, 285, 290, 291, 296, 296, 299], "ζ = 1/2": [47, 47, 48, 59, 97, 99, 99, 138, 138, 139, 145, 145, 145, 145, 157, 163, 187, 190, 194, 194, 195, 203, 209, 209, 213, 218, 218, 218, 220, 224, 235, 235, 242, 247, 247, 258, 266, 269, 269, 280, 282, 285, 285, 290, 290, 293, 295, 297]}, "(ζ, ζ, ζ)": {"ζ = 0": [0, 0, 0, 93, 93, 93, 113, 113, 113, 179, 179, 179, 184, 184, 184, 193, 193, 193, 200, 200, 200, 211, 211, 211, 216, 216, 216, 217, 217, 217, 220, 227, 229, 229, 229, 236, 236, 249, 249, 280, 280, 280, 302, 302, 302, 302, 302, 302], "ζ = 1/4*": [55, 55, 88, 97, 97, 106, 106, 112, 128, 136, 136, 144, 156, 157, 157, 160, 179, 179, 186, 188, 188, 198, 205, 205, 225, 229, 229, 229, 232, 232, 233, 241, 241, 244, 246, 246, 261, 270, 270, 277, 282, 282, 286, 286, 291, 291, 294, 294], "ζ = 1/2": [91, 91, 91, 102, 102, 123, 123, 123, 124, 124, 124, 131, 132, 132, 132, 146, 146, 159, 159, 159, 185, 202, 202, 202, 237, 237, 237, 237, 251, 256, 256, 256, 257, 257, 257, 261, 261, 261, 265, 265, 265, 266, 266, 275, 275, 278, 278, 278]}}, "density_of_states": {"bin_width_cm-1": 20, "percent_of_modes": [0, 1, 1, 3, 6, 6, 7, 6, 8, 8, 8, 13, 9, 11, 14, 0]}, "mean_frequency_cm-1": 200, "mean_frequency_by_element_cm-1": {"Fe": 210, "Ge": 161}, "debye_temperature_of_the_mean_frequency_K": 385, "widest_gap_cm-1": 0, "zero_point_energy_meV_per_atom": 37.3, "vibrational_free_energy_meV_per_atom": {"50 K": 37, "100 K": 34, "200 K": 20, "298 K": -5, "600 K": -124, "1000 K": -341}, "vibrational_entropy_J_per_K_mol_atoms": {"50 K": 2.0, "100 K": 8.0, "200 K": 20.0, "298 K": 28.8, "600 K": 45.5, "1000 K": 58.0}, "isochoric_heat_capacity_J_per_K_mol_atoms": {"50 K": 4.6, "100 K": 13.2, "200 K": 20.8, "298 K": 22.9, "600 K": 24.4, "1000 K": 24.8}, "isochoric_specific_heat_at_298_K_J_per_g_K": 0.388, "mean_on_site_force_constant_N_per_m": {"Fe": 158, "Ge": 132}, "rms_displacement_along_one_axis_at_298_K_Å": {"Fe": 0.084, "Ge": 0.095}, "rms_displacement_along_one_axis_at_0_K_Å": {"Fe": 0.042, "Ge": 0.043}}, "structure": {"cell": {"a": 5.775}, "sites": [["Fe", "1a", 0, 0, 0], ["Fe", "1b", 0.5, 0.5, 0.5], ["Fe", "3c", 0, 0.5, 0.5], ["Fe", "8g", 0.2543, 0.2543, 0.2543], ["Ge", "3d", 0.5, 0, 0]], "relaxed_in": "r²SCAN", "starting_structure": "a calculated one from the Materials Project"}, "ground_state": {"method": "r²SCAN", "program": "dft", "energy_above_hull_meV_per_atom": 31, "magnetic_order": "ferromagnetic"}, "notes_on_the_results": {"notes": ["The zone's boundary is listed only where a wave doubles the cell. The softest mode there has 79% of its kinetic energy on Fe and 21% on Ge. Ge moves furthest.", "The spectrum has no gap wider than 6 cm⁻¹.", "The forces are those of its calculated ferromagnetic order at 0 K."]}, "run_times": {"this_property": ["r²SCAN single point (16 atoms, 432 k-points, spin-polarised): 49 s on 4 vCPUs (AMD EPYC).", "r²SCAN single point, 17 runs (spin-polarised): from 1.7 min (16 atoms, 432 k-points) to 7.1 min (32 atoms, 216 k-points) on 16 vCPUs (AMD EPYC), summing to 77 min.", "phonopy, phonon spectrum and thermal properties from given force constants (16 atoms): 2 s on 4 vCPUs (Intel Xeon).", "phonopy, phonon density of states from given force constants (16 atoms): 2 s on 4 vCPUs (Intel Xeon).", "phonopy, phonon dispersion from given force constants (16 atoms): 2 s on 4 vCPUs (Intel Xeon).", "Together these used 21 vCPU-hours."]}}